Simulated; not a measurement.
{"formula": "BaSrMgTeO6", "space_group": "F-43m", "property": "band gap", "method": {"name": "HSE06, without phonons or spin–orbit coupling, but for the values that name the coupling", "program": "dft"}, "notes": ["The change that spin–orbit coupling makes to the gap is from HSE06 made self-consistent with it."], "values": {"band_gap_eV": 4.18, "gap_type": "direct", "valence_top_at": "Γ", "conduction_bottom_at": "Γ", "least_direct_gap_eV": 4.18, "band_gap_with_spin_orbit_eV": 4.18, "least_direct_gap_with_spin_orbit_eV": 4.18}, "structure": {"cell": {"a": 8.035}, "sites": [["Ba", "4a", 0, 0, 0], ["Sr", "4b", 0.5, 0.5, 0.5], ["Mg", "4c", 0.25, 0.25, 0.25], ["Te", "4d", 0.75, 0.75, 0.75], ["O", "24g", 0.5102, 0.25, 0.25]], "relaxed_in": "r²SCAN", "starting_structure": "a calculated one from the Materials Project"}, "ground_state": {"method": "r²SCAN", "program": "dft", "energy_above_hull_meV_per_atom": 11, "band_gap_eV": 3.14, "band_gap_with_spin_orbit_eV": 3.14, "magnetic_order": "none"}, "notes_on_the_results": {"on_the_method": {"known_error": "In our tests on crystals other than halides to which it gave 4 to 6 eV, HSE06 missed 14 measured band gaps by 0.4 eV on average, nearly always too narrow, and 28 edges of absorption by as much, either way."}}, "run_times": {"this_property": ["HSE06 single point, 2 runs (10 atoms): 7 s (3×3×3 k-mesh) and 11 s (4×4×4 k-mesh) on 16 vCPUs (AMD EPYC).", "HSE06+SOC single point (10 atoms, 3×3×3 k-mesh): 23 s on 16 vCPUs (AMD EPYC).", "Together these used 11 vCPU-minutes."]}}